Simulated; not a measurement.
{"formula": "LiLaBe2H8", "space_group": "P-3", "property": "spin–orbit splittings at the band edges", "method": {"name": "r²SCAN with spin–orbit coupling", "program": "dft", "known_error": "In our tests on 11 semiconductors with no atom heavier than tellurium, r²SCAN's split-off energies were typically 5% under the measured ones (in Carrier and Wei, arXiv:cond-mat/0403409), while its gaps are usually too narrow, and its spin splittings have had only one test against measurement (Sakano et al., arXiv:1205.3005)."}, "notes": ["The bands, and so the gap, were made self-consistent with spin–orbit coupling, with no atom moved.", "The crystal has an inversion, which with time reversal keeps every level twofold, so no band's spins are split.", "Coordinates of k are in the reciprocal axes of the conventional cell.", "The remaining notes are on the crystal's structure and ground state.", "The gap in r²SCAN is typically 20 to 30% too narrow, by our tests."], "structure": {"cell": {"a": 4.499, "c": 6.676}, "sites": [["Li", "1a", 0, 0, 0], ["La", "1b", 0, 0, 0.5], ["Be", "2d", "1/3", "2/3", 0.2487], ["H", "2d", "1/3", "2/3", 0.4735], ["H", "6g", 0.0675, 0.3316, 0.2045]], "relaxed_in": "r²SCAN", "starting_structure": "a calculated one from the Alexandria database"}, "values": {"r²SCAN_gap_without_the_coupling_eV": 3.72, "r²SCAN_gap_with_the_coupling_eV": 3.68, "valence_top_at": "near k = (0.16, 0.11, 0.46)", "conduction_bottom_at": "A", "valence_spin_splitting_meV": 0, "valence_spin_splitting_coefficient_α_eV_Å": 0, "conduction_spin_splitting_meV": 0, "conduction_spin_splitting_coefficient_α_eV_Å": 0}, "ground_state": {"method": "r²SCAN", "program": "dft", "energy_above_hull_meV_per_atom": 0, "magnetic_order": "none"}, "notes_on_the_results": {"notes": ["Without the coupling, neither edge is a threefold level that lies clear of the other bands, so no split-off energy is given."]}, "run_times": {"this_property": ["r²SCAN+SOC single point with band energies (12 atoms, 81 k-points, with a search for the band edges over many further k-points): 4 s on 16 vCPUs (AMD EPYC)."]}}